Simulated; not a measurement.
{"formula": "RbCuZrSe3", "space_group": "Cmcm", "property": "relaxed structure and ground state", "method": {"name": "PBE", "program": "VASP 6.6.1", "in_general": "The crystal is relaxed with density functional theory in VASP, a plane-wave PAW code, using PBE, a GGA functional, with spin. DFT starts from a learned potential's guess (PET-MAD or PET-OMat) where that lies near the starting structure, and from the starting structure too where the guess goes far. A few collinear magnetic orders are tried wherever a moment survives, and the relaxation keeps the starting symmetry unless such an order lowers it. All this is at 0 K, for perfectly ordered crystals, without zero-point energy, spin–orbit coupling, a Hubbard U or long-range dispersion forces. VASP gives the energies, forces and stresses, and our own optimiser moves the atoms and the cell, with the stress corrected for the finite cutoff."}, "structure": {"cell": {"a": 3.932, "b": 15.603, "c": 10.248}, "sites": [["Rb", "4c", 0, 0.252, 0.25], ["Cu", "4c", 0, 0.5307, 0.25], ["Zr", "4a", 0, 0, 0], ["Se", "4c", 0, 0.9359, 0.25], ["Se", "8f", 0, 0.3834, 0.5528]], "relaxed_in": "PBE", "starting_structure": "a calculated one from the Alexandria database", "before_relaxation": {"space_group": "Cmcm", "cell": {"a": 3.933, "b": 15.591, "c": 10.269}, "sites": [["Rb", "4c", 0, 0.2526, 0.25], ["Cu", "4c", 0, 0.5312, 0.25], ["Zr", "4a", 0, 0, 0], ["Se", "4c", 0, 0.9361, 0.25], ["Se", "8f", 0, 0.3829, 0.5531]]}}, "values": {"volume_Å3_per_atom": 26.19, "density_g_per_cm3": 5.04, "formation_energy_eV_per_atom": -1.135, "band_gap_eV": 0.28, "least_direct_gap_eV": 0.28, "magnetic_order": "none"}, "notes_on_the_results": {"notes": ["Relaxed RbCuZrSe₃: space group Cmcm, 12 atoms in the primitive cell, 26.19 Å³ per atom, 5.04 g/cm³", "Neighbours: Rb has 8 Se (2 at 3.48, 4 at 3.52 and 2 at 3.72 Å). Cu has 4 Se (2 at 2.42 and 2 at 2.46 Å) and 4 Zr at 3.26 Å [CuSe₄ tetrahedron, angles 106 to 113°]. Zr has 6 Se (4 at 2.73 and 2 at 2.75 Å) and 4 Cu at 3.26 Å [ZrSe₆ octahedron, angles 87 to 93°]. Se1 has 2 Cu at 2.46 Å (106° apart), 2 Zr at 2.75 Å and 2 Rb at 3.48 Å. Se2 has 1 Cu at 2.42 Å, 2 Zr at 2.73 Å and 3 Rb (2 at 3.52 and 1 at 3.72 Å). The shortest Rb–Rb distance is 3.93 Å, Cu–Cu 3.93 Å, Zr–Zr 3.93 Å and Rb–Cu 3.97 Å.", "Formation energy: −1.135 eV per atom, from bcc Rb (space group Im-3m), fcc Cu (space group Fm-3m), hcp Zr (space group P6_3/mmc) and trigonal Se (space group P3_121).", "Magnetism: no moments survive from a start with parallel spins.", "Band gap (PBE): 0.28 eV, direct, at Γ."]}, "run_times": {"this_calculation": ["The learned potential PET-MAD, first guess at the structure, which DFT may not use (12 atoms): 10 s on 4 vCPUs (Intel Xeon).", "VASP, PBE single point, 3 runs (12 atoms): from 53 s (20 k-points, spin-polarised, light settings) to 1.8 min (80 k-points) on 16 vCPUs (AMD EPYC), summing to 3.8 min.", "The learned potential PET-OMat, finite-difference Hessian to precondition DFT's relaxation (12 atoms): 8 s on 4 vCPUs (Intel Xeon).", "VASP, PBE relaxation (12 atoms, 48 k-points, 3 steps): 1.9 min on 16 vCPUs (AMD EPYC).", "VASP, PBE single point with band energies (12 atoms, 80 k-points, bands at 107 k-points): 2.9 min on 16 vCPUs (AMD EPYC).", "Together these used 2.3 vCPU-hours."]}}